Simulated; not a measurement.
{"formula": "CeDyHo2N4", "space_group": "P2/m", "property": "magnetic ground state among collinear orders", "method": {"name": "r²SCAN", "program": "our DFT code", "known_error": "On compounds of Ce, Yb and the actinides in our tests, it told rightly whether a magnet has a net moment or is an antiferromagnet in 29 of 41, and gave moments to 30 of 43 that have no magnetic order. Its competing phases and elements may have used any of our builds. Put on one zero, their energies agreed within 0.13 meV per atom in nine of ten, but about one magnetic run in fifty ended in another state."}, "notes": ["The moments are spins alone, and a site's is that within a sphere whose radius is about 0.4 of its atom's shortest bond.", "Dy and Ho are calculated as trivalent, with their 4f electrons held in the core, so those moments and levels are left out. Their PAW files are pslibrary's, regenerated with an added f projector that was set by agreement with VASP.", "r²SCAN leaves the 4f electron of trivalent Ce at the Fermi level, which can make an insulator a metal. A partly filled 4f shell has several states in r²SCAN, and a calculation can end in one that is up to 0.1 eV per atom above the lowest.", "r²SCAN can give a metal moments that are too large, or that the real one lacks, and can choose the wrong order.", "The moment on Ce is the spin alone, without the orbital moment, which opposes the spin and is usually larger."], "caution": "Some of these results are doubtful; see the notes after them.", "values": {"magnetic_order_without_the_4f_moments_of_Dy_and_Ho": "antiferromagnetic", "kind_of_order_is_decided_in_this_method": false, "net_moment_without_the_4f_moments_of_Dy_and_Ho_μB_per_formula_unit": 0.0, "site_moments_without_the_4f_moments_of_Dy_and_Ho_μB": {"Ce": [0.45, -0.45]}, "list_of_orders": [{"order": "the ground state's order (spins opposed in none of the Ce–Ce pairs at 3.47 Å, half at 6.02 Å and 1/3 at 6.95 Å)", "energy_meV_per_magnetic_atom": -5.2}, {"order": "spins opposed in none of the Ce–Ce pairs at 3.47 Å, all at 6.02 Å and 2/3 at 6.95 Å", "energy_meV_per_magnetic_atom": -2.4}, {"order": "parallel spins", "energy_meV_per_magnetic_atom": 0}, {"order": "spins opposed in none of the Ce–Ce pairs at 3.47 Å, half at 6.02 Å and half at 6.95 Å", "energy_meV_per_magnetic_atom": 1.1}, {"order": "spins opposed in all of the Ce–Ce pairs at 3.47 Å, none at 6.02 Å and 2/3 at 6.95 Å", "energy_meV_per_magnetic_atom": 12.4}]}, "structure": {"cell": {"a": 6.016, "b": 3.474, "c": 6.015, "beta": 109.33}, "sites": [["Ce", "1a", 0, 0, 0], ["Dy", "1f", 0, 0.5, 0.5], ["Ho", "1e", 0.5, 0.5, 0], ["Ho", "1g", 0.5, 0, 0.5], ["N", "2m", 0.2519, 0, 0.7504], ["N", "2n", 0.2547, 0.5, 0.2535]], "relaxed_in": "r²SCAN", "starting_structure": "a calculated one from the Alexandria database"}, "ground_state": {"method": "r²SCAN", "program": "our DFT code", "energy_above_hull_meV_per_atom": 17}, "notes_on_the_results": {"notes": ["By their coarse meshes of k-points, the list's energies can be several meV off.", "The magnetic order is undecided, since the lowest states are too close to rank with confidence. One of them has a net moment of 0.5 μB per formula unit, and the values are for another. Spins are parallel out to 3.47 Å, and opposed in half of the Ce–Ce pairs at 6.02 Å and in 1/3 at 6.95 Å. The spins form (1 0 −1) layers 4.9 Å apart, two up and two down.", "This is the lowest state found from 12 collinear starts. The list's distances and energies, per Ce, are from rougher runs with fewer k-points, on the structure relaxed from parallel spins. With the full k-points, and relaxed only where that promised a gain, this state lies 1.7 meV per Ce below parallel spins. Relaxing this order promised next to no gain, so its structure is the one to which the parallel start relaxed. The list leaves out further states, from +7.0 up."]}}